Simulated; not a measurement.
{"formula": "Ca2Pm3Tl4", "space_group": "P-3m1", "property": "core-level shift in X-ray photoemission", "of": {"line": "Pm 3d", "reference": "fcc promethium, in space group 225"}, "method": {"name": "r²SCAN without spin–orbit coupling, with a core electron lifted to the Fermi level on one atom in a supercell of 36 atoms, and the valence electrons relaxed (ΔSCF). Our own script subtracts the reference crystal's result", "program": "VASP 6.6.1", "known_error": "We have set no line of Pm against a measurement, and it may miss by more than other elements' did. In our tests on 43 lines of metals it missed the measured shifts by 0.3 eV on average, and Pd's and Pt's in intermetallics were about 0.6 too high."}, "notes": ["The 4f shell of Pm is frozen as in the trivalent ion, so it neither screens a hole nor couples to it. A real line is a multiplet, and lies several eV away if the ion has another valence.", "The sites of Pm are numbered as the structure lists them, and a value without a site is the mean over its atoms.", "A positive shift is a higher binding energy than the reference's. The initial-state part is from the level's depth in the ground state, and the screening part is positive where the hole is screened less well than in the reference. Satellites, vibrations and surfaces are left out.", "The level's depth is from the crystal's own cell, and the screening part from two runs of the supercell with the same settings, with the hole and without. There the hole's atom is a species of its own, and the others may have softer PAW files.", "The reference was calculated at its structure as relaxed in r²SCAN.", "The remaining notes are on the crystal's structure and ground state.", "Pm is calculated as trivalent, with its 4f electrons held in the core, so their moment and levels are left out. Its PAW file is pslibrary's, regenerated with an added f projector that was set by agreement with VASP.", "The ground state's values with spin–orbit coupling are our DFT code's without it, plus the changes that VASP finds in r²SCAN, since our DFT code can't add it with our PAW files that hold 4f electrons in the core."], "values": {"binding_energy_shift_eV": 0.91, "initial_state_part_eV": 0.87, "screening_part_eV": 0.04, "binding_energy_shift_by_site_eV": {"Pm1": 1.19, "Pm2": 0.77}, "initial_state_part_by_site_eV": {"Pm1": 1.21, "Pm2": 0.7}, "screening_part_by_site_eV": {"Pm1": -0.02, "Pm2": 0.07}, "counted_from": "the Fermi level", "reference_counted_from": "the Fermi level"}, "structure": {"cell": {"a": 5.41, "c": 10.563}, "sites": [["Ca", "2d", "1/3", "2/3", 0.2205], ["Pm", "1a", 0, 0, 0], ["Pm", "2d", "1/3", "2/3", 0.5902], ["Tl", "2c", 0, 0, 0.3506], ["Tl", "2d", "1/3", "2/3", 0.9039]], "relaxed_in": "r²SCAN", "starting_structure": "a calculated one from the Alexandria database"}, "ground_state": {"method": "r²SCAN", "program": "our DFT code", "energy_above_hull_meV_per_atom": 54, "magnetic_order_without_4f_moments": "none"}, "notes_on_the_results": {"notes": ["Only the shift is given, since we have no measured line of the reference to set a scale."]}, "run_times": {"this_property": ["VASP, r²SCAN ground state with its core levels, 2 runs: 11 s (1 atom, 18×18×18 k-mesh) and 1.8 min (9 atoms, 405 k-points) on 16 vCPUs (AMD EPYC).", "VASP, r²SCAN ΔSCF core-level binding energy from a ground state and a core-hole run, 3 runs (3×3×3 k-mesh): from 3.1 min (27 atoms) to 5.8 min (36 atoms) on 16 vCPUs, summing to 12 min.", "Together these used 3.8 vCPU-hours.", "Its runs, timed or not, include those on its reference."]}}